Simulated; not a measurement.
{"formula": "Hf3RuAl3Ge2", "space_group": "P-62m", "property": "magnetic ground state among collinear orders", "method": {"name": "r²SCAN", "program": "dft", "known_error": "On metals with no moment on V to Ni or in an f shell in our tests, it told rightly whether a magnet has a net moment or is an antiferromagnet in 4 of 7, gave moments to 7 of 18 that have no magnetic order, and made weak magnets' moments several times too large. Its competing phases and elements may have used any of our builds. Put on one zero, their energies agreed within 0.13 meV per atom in nine of ten, but about one magnetic run in fifty ended in another state."}, "notes": ["The moments are spins alone, and a site's is that within a sphere whose radius is about 0.4 of its atom's shortest bond.", "The values with spin–orbit coupling rest on a further run, with no atom moved and the spins started along c. All the others leave it out.", "The polarisation is averaged over about 0.1 eV."], "caution": "Some of these results are doubtful; see the notes after them.", "values": {"magnetic_order": "ferromagnetic", "kind_of_order_is_decided_in_this_method": false, "net_moment_μB_per_formula_unit": 0.3, "magnetisation_T": 0.023, "site_moments_μB": {"Hf": 0.05}, "spin_polarisation_at_fermi_level_percent": 7, "with_spin_orbit": {"net_spin_moment_μB_per_formula_unit": 0.08}, "without_it_on_the_same_k_points": {"net_spin_moment_μB_per_formula_unit": 0.44}, "list_of_orders": [{"order": "parallel spins", "energy_meV_per_magnetic_atom": -1.7}, {"order": "no moments", "energy_meV_per_magnetic_atom": 0}]}, "structure": {"cell": {"a": 6.604, "c": 4.032}, "sites": [["Hf", "3f", 0.4171, 0, 0], ["Ru", "1a", 0, 0, 0], ["Al", "3g", 0.7645, 0, 0.5], ["Ge", "2d", "1/3", "2/3", 0.5]], "relaxed_in": "r²SCAN", "starting_structure": "a calculated one from the Alexandria database"}, "ground_state": {"method": "r²SCAN", "program": "dft", "energy_above_hull_meV_per_atom": 74}, "notes_on_the_results": {"notes": ["By their coarse meshes of k-points, the list's energies can be several meV off.", "The magnetic order is undecided, since the lowest states are too close to rank with confidence. One of them has no moments, and the values are for another. DFT often gives a metal weak moments that the real one lacks, so this one's may not be real.", "This is the lowest state found from eight collinear starts. The list's distances and energies, per Hf, are from rougher runs with fewer k-points, on the structure relaxed from parallel spins. With the two compared states relaxed and with the full k-points, the best other state lies 1.2 meV per Hf higher.", "Its states at the Fermi level have no value with spin–orbit coupling, since the ground state and the further runs with it and without it don't all have the same net moment, which may or may not be the coupling's doing."]}}